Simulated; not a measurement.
{"formula": "KB21H18", "space_group": "C2", "property": "doping limits", "method": {"name": "r²SCAN supercells of the charged native defects, at one k-point, corrected for their size, and set against HSE06's band edges", "program": "VASP 6.6.1, with our DFT code for the band edges and the permittivity, and pydefect 0.10.1 for the correction", "known_error": "Where two crystals' limits differed by 0.75 eV or more, the one with the lower value had reached the higher measured carrier density in 26 of 26 p-type pairs, mostly against three oxides, and 36 of 47 n-type ones, and in wide gaps the limits can be too hopeful by 0.7 eV or more."}, "notes": ["A limit is the Fermi level at which the first of these native defects costs nothing, and says nothing of whether a dopant dissolves or is shallow.", "The remaining notes are on the crystal's structure and ground state.", "The gap in r²SCAN is typically 20 to 30% too narrow, by our tests."], "caution": "Some of these results are doubtful; see the notes after them.", "structure": {"cell": {"a": 12.555, "b": 7.132, "c": 16.903, "beta": 95.56}, "sites": [["K", "2a", 0, -0.03, 0], ["K", "2b", 0, 0.2034, 0.5], ["B", "4c", 0.0197, 0.7564, 0.7096], ["B", "4c", 0.0359, 0.7834, 0.6093], ["B", "4c", 0.0477, 0.5541, 0.6532], ["B", "4c", 0.0717, 0.6978, 0.8393], ["B", "4c", 0.0984, 0.9474, 0.6796], ["B", "4c", 0.1187, 0.5752, 0.75], ["B", "4c", 0.1231, 0.465, 0.8456], ["B", "4c", 0.1332, 0.6286, 0.5805], ["B", "4c", 0.1513, 0.8218, 0.7663], ["B", "4c", 0.1606, 0.6372, 0.9205], ["B", "4c", 0.1632, 0.0997, 0.1755], ["B", "4c", 0.164, 0.8659, 0.5963], ["B", "4c", 0.1764, 0.8574, 0.8714], ["B", "4c", 0.1863, 0.494, 0.6608], ["B", "4c", 0.2087, 0.3362, 0.1821], ["B", "4c", 0.2104, 0.218, 0.0921], ["B", "4c", 0.2363, 0.4323, 0.791], ["B", "4c", 0.2382, 0.8984, 0.6876], ["B", "4c", 0.2402, 0.1916, 0.3678], ["B", "4c", 0.2425, 0.9818, 0.108], ["B", "4c", 0.2478, 0.1609, 0.2632], ["H", "4c", 0.0192, 0.4369, 0.3597], ["H", "4c", 0.018, 0.7298, 0.15], ["H", "4c", 0.0425, 0.8267, 0.4316], ["H", "4c", 0.0656, 0.7806, 0.2692], ["H", "4c", 0.067, 0.1039, 0.6845], ["H", "4c", 0.0658, 0.3371, 0.8565], ["H", "4c", 0.071, 0.0657, 0.1788], ["H", "4c", 0.1246, 0.629, 0.983], ["H", "4c", 0.1292, 0.5558, 0.5168], ["H", "4c", 0.1576, 0.005, 0.9], ["H", "4c", 0.1495, 0.2735, 0.0388], ["H", "4c", 0.1489, 0.4618, 0.1866], ["H", "4c", 0.1575, 0.1683, 0.3954], ["H", "4c", 0.1835, 0.9703, 0.5445], ["H", "4c", 0.2057, 0.8576, 0.0672], ["H", "4c", 0.1979, 0.5192, 0.3059], ["H", "4c", 0.2153, 0.3404, 0.6489], ["H", "4c", 0.2415, 0.7826, 0.2313]], "relaxed_in": "r²SCAN", "starting_structure": "a measured one from the Crystallography Open Database"}, "values": {"host_band_gap_eV": 5.42, "p_type_limit_above_valence_band_eV": 1.31, "n_type_limit_below_conduction_band_eV": null, "growth_for_these_limits": "the one that needs the least gas", "are_only_lower_bounds": true}, "ground_state": {"method": "r²SCAN", "program": "our DFT code", "energy_above_hull_meV_per_atom": 0, "magnetic_order": "none"}, "notes_on_the_results": {"notes": ["The limits are from vacancies of K, B and H; the vacancy of a whole B₂₁H₁₈ group; interstitial K, B and H; the antisites K on B, K on H, B on K, B on H, H on K and H on B. Of the sites of B and H, only three each were calculated. Net charges are in brackets, with any spin. The elements' usual charges are no guide here, so each is taken with its electrons paired at growing charges of both signs, up to one that is too great for it, and beyond 4 only as far as its ions' full charges lead. One that involves only K keeps its usual charge, though. Unpaired electrons are tried where one of those states has a level for them. A listed state needn't be the defect's stable one anywhere in the gap, and at a high charge may include carriers that the host traps beside it. A defect that rebuilds its bonds in a way that wasn't calculated may cost less, which would make a limit too hopeful. No group was calculated as an interstitial. The supercell has 240 atoms, and its images lie 12.4 Å apart. There, at one mean-value k-point, away from Γ, VASP relaxed 191 defect structures with PBEsol, and then, with r²SCAN, each defect's best at each charge that it held. A relaxation stops, often at its first step in the second functional, once it is predicted to gain under 4 meV more in the first or 8 meV in the second, and that gain is counted. One that runs out of steps may have up to 50 meV left. The size correction (after Kumagai and Oba) uses a static permittivity of 3.7 to 6.0 by axis.", "Aligned by the mean electrostatic potential, HSE06's valence-band top lies 0.48 eV below r²SCAN's, and its conduction-band bottom 0.28 eV above r²SCAN's, whose gap is 4.67 eV with the supercell's settings. The chemical potentials are bounded by the crystal's competing phases, calculated in our DFT code with r²SCAN at 0 K, and by H₂ at 1000 K and 1 bar, with free energies from CODATA and the NIST-JANAF tables. Any lower form of its own formula is ignored.", "p-type limit: 1.31 eV, counted from the valence-band top into the gap. With the Fermi level there, the H vacancy (+) costs nothing. This is with chemical potentials, counted from the elements at 0 K, of −3.93 eV for K, 0.00 eV for B and −0.23 eV for H, in equilibrium with elemental B and solid K₂B₁₂H₁₂ from the Materials Project. By these energies the crystal can't form from H₂ at 1000 K and 1 bar (−0.71 eV for H), so the growth that needs the least of that gas is taken, whether or not it is the best. For p-type doping it is usually the worst.", "In that growth, with the Fermi level at the valence-band top, the formation energies, in the order in which the donors would pin it, are −1.31 eV for the H vacancy (+), −0.89 eV for the B₂₁H₁₈ vacancy (+), −0.83 eV for interstitial K (+), −1.35 eV for B on H (2+), −0.67 eV for interstitial H (+), −0.18 eV for K on H (2+), 0.42 eV for interstitial B (+), 0.90 eV for K on B (2+), 0.91 eV for H on B (2+), 0.63 eV for the B vacancy (+), 0.93 eV for K on H (+, spin 1/2), 1.12 eV for H on B (+, spin 1/2) and 2.40 eV for K on B (+, spin 1/2). For interstitial B (3+) and B on K (2+) there is only a rough estimate from PBEsol, by which each would pin the Fermi level later. Around the H vacancy (+), one H atom nearby moves 1.0 Å, to lie between two empty sites, and then has 2 B at 1.38 Å.", "n-type limit: not settled, since a calculation gave no energy for B on K (4−), which might pin first. The structures that did settle put it at 2.97 eV or more, counted from the conduction-band bottom into the gap. With the Fermi level at that value, the K vacancy (−) costs nothing. This is in the same growth.", "In that growth, with the Fermi level at the conduction-band bottom, the formation energies, in the order in which the acceptors would pin it, are −2.97 eV for the K vacancy (−), −2.06 eV for H on K (2−), −0.97 eV for the B vacancy (−), −1.18 eV for B on K (2−), −0.44 eV for H on K (−, spin 1/2), −0.09 eV for interstitial H (−), 0.23 eV for B on K (−, spin 1/2), 0.23 eV for the H vacancy (−), 1.01 eV for H on B (2−), 1.33 eV for interstitial B (2−, spin 1/2), 2.20 eV for interstitial B (3−), 2.60 eV for the B vacancy (3−), 1.76 eV for the B vacancy (2−, spin 1/2), 1.16 eV for interstitial B (−), 3.16 eV for B on H (2−), 1.63 eV for H on B (−, spin 1/2), 4.34 eV for K on B (2−), 4.02 eV for B on H (−, spin 1/2) and 4.55 eV for K on B (−, spin 1/2). Where a defect costs more at a greater charge, by these energies it never takes that charge with the Fermi level in the gap. For a lower form of H on B (2−) there is only a rough estimate from PBEsol, by which it would pin the Fermi level later. Around the K vacancy (−), its 12 nearest H (at first 2.79 to 3.23 Å away) move by under 0.05 Å on average.", "HSE06 often falls short in a gap this wide. DD-RSH-CAM, a hybrid whose exact exchange follows the crystal's screening in r²SCAN, puts the band edges 7.0 eV apart, by our DFT code and without spin–orbit coupling. With its edges in place of HSE06's, the same defects would give a p-type limit of 2.12 eV. In our tests on four oxides and nitrides, published n-type limits lay within about 0.2 eV of DD-RSH-CAM's, and three p-type ones between the two hybrids'.", "The B vacancy (3+), the B vacancy (2+), the H vacancy (3+), the H vacancy (2+), the B₂₁H₁₈ vacancy (3+), the B₂₁H₁₈ vacancy (2+), interstitial H (3+), interstitial H (2+), K on B (4+), K on B (3+), K on H (4+), K on H (3+), B on K (4+), B on H (4+), B on H (3+), H on K (2+), H on K (+) and H on B (4+) are left out, since each doesn't hold that charge here, and takes electrons from the valence band or from distant atoms. The H vacancy (3−), the H vacancy (2−), the B₂₁H₁₈ vacancy (−), interstitial H (3−), interstitial H (2−), K on B (4−), K on B (3−), K on H (2−), K on H (−), B on H (4−), B on H (3−), H on K (4−), H on K (3−), H on B (4−) and H on B (3−) are left out, since each doesn't hold that charge here, and gives electrons to the conduction band or to distant atoms. B on H (+) and H on B (3+) are left out, since each gave no energy, so a limit may in truth lie deeper in the gap. Whether a defect holds a charge was tested only in PBEsol or r²SCAN, so a state that is left out might be held with the Fermi level between r²SCAN's band edge and HSE06's. One of the runs for each of interstitial B (3+), K on B (4+), K on H (2+), K on H (4+), B on K (2+), B on K (4+), B on H (4+), H on B (2+), H on B (4+), the B vacancy (3−), interstitial H (3−), K on B (4−), K on H (2−), B on H (2−), B on H (4−), H on K (4−) and H on B (4−) gave no usable energy, so a cheaper form may have been missed."]}, "run_times": {"this_property": ["Our DFT code, r²SCAN single point, 2 runs (80 atoms): 28 s (15 k-points) and 50 s (64 k-points) on 16 vCPUs (Intel Xeon).", "Our DFT code, HSE06 single point with band energies (80 atoms, 9 k-points, bands at 6 k-points): 7.2 min on 16 vCPUs (Intel Xeon).", "Our DFT code, r²SCAN single point with band energies (80 atoms, 30 k-points, bands at 4 k-points): 19 s on 16 vCPUs (Intel Xeon).", "Our DFT code, r²SCAN DFPT Γ-point phonons, permittivity and Born charges with their ground state (80 atoms, 15 k-points, further k-points of its own for the field's response): 6.6 min on 16 vCPUs (Intel Xeon).", "pydefect, finite-size charge corrections, 182 runs: 2 to 6 s each on 4 vCPUs, summing to 9.5 min.", "Our DFT code, r²SCAN DFPT permittivity and Born charges with their ground state (80 atoms, 15 k-points, further k-points of its own for the field's response): 46 s on 16 vCPUs (Intel Xeon).", "Our DFT code, RPA@r²SCAN dielectric matrix at one q-point with its ground state (80 atoms, 3 k-points, 3,142 empty bands, 100 eV screening cutoff): 19 min on 16 vCPUs (Intel Xeon).", "Our DFT code, DD-RSH-CAM single point (80 atoms, 9 k-points): 2.7 min on 16 vCPUs (Intel Xeon).", "Our DFT code, DD-RSH-CAM's screened stand-in single point with band energies (80 atoms, 9 k-points, bands at 6 k-points): 17 min on 16 vCPUs (Intel Xeon).", "Its runs, timed or not, include those on the perfect crystal, and any on an element, but not those behind its hull of competing phases."]}}